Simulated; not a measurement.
{"formula": "TlCr5Se8", "space_group": "C2/m", "property": "band gap and magnetic moments under pressure", "method": {"name": "r²SCAN, from cells of slightly less and more volume with the shape and atoms relaxed, at 0 K", "program": "dft", "known_error": "In our tests of r²SCAN on nine mostly stiff crystals without moments, the gap's dE/d ln V was on average 1.0 eV from the measured one and its dE/dP 7 meV per GPa, though a soft crystal's error per GPa can be many times that, and those tests say nothing of a magnet's slopes."}, "notes": ["The slopes leave out spin–orbit coupling, which can change them.", "The remaining notes are on the crystal's structure and ground state.", "r²SCAN can choose the wrong magnetic order, or give one to a crystal that really has none."], "caution": "Some of these results are doubtful; see the notes after them.", "values": {"gap_slope_with_pressure_meV_per_GPa": -59.2, "gap_slope_with_log_volume_eV": 3.05, "least_direct_gap_slope_with_log_volume_eV": 0.83, "log_moment_slope_with_log_volume": 0.39, "hydrostatic_bulk_modulus_GPa": 51.4}, "structure": {"cell": {"a": 18.949, "b": 3.665, "c": 9.089, "beta": 105.32}, "sites": [["Tl", "2a", 0, 0, 0], ["Cr", "2d", 0, 0.5, 0.5], ["Cr", "4i", 0.1578, 0, 0.4743], ["Cr", "4i", 0.2044, 0, 0.8343], ["Se", "4i", 0.0761, 0, 0.6515], ["Se", "4i", 0.2619, 0, 0.3441], ["Se", "4i", 0.3299, 0, 0.0109], ["Se", "4i", 0.4164, 0, 0.6775]], "relaxed_in": "r²SCAN", "starting_structure": "a measured one from the Crystallography Open Database"}, "ground_state": {"method": "r²SCAN", "program": "dft", "energy_above_hull_meV_per_atom": 0, "band_gap_eV": 0.42, "band_gap_with_spin_orbit_eV": 0.36, "magnetic_order": "ferromagnetic"}, "notes_on_the_results": {"notes": ["With 2% less and more volume (steps of 0.02 in ln V), and the shape and atoms relaxed, in the same magnetic order, the pressure changes by +1.08 and −0.98 GPa, which is a bulk modulus of 51.4 GPa. Each 1% of volume changes a by 0.36%, b by 0.24% and c by 0.48%, and the angles too.", "The r²SCAN gap changes by −63 meV when squeezed and by +58 meV when stretched, so dE/d ln V is 3.05 eV and dE/dP is −59.2 meV per GPa.", "The least direct gap changes by −17 meV when squeezed and by +16 meV when stretched, so its dE/d ln V is 0.83 eV and its dE/dP is −16.2 meV per GPa.", "The integral of the spin density's size, which is 1.27 μB per atom, changes by −0.78% when squeezed and by +0.79% when stretched, so d ln m/d ln V is 0.39. The net moment doesn't change.", "A slope of under 1 eV in the volume is within the method's error, so even its sign is unsure.", "The remaining notes are on the crystal's structure and ground state.", "The gap depends on the magnetic order: on the k-points of the final runs in r²SCAN, an order with opposed spins at +3.5 meV per Cr has a gap about 0.4 eV wider than the given order's.", "Without a U, the gap in r²SCAN of a compound with moments on an open d shell can be several times too narrow."]}, "run_times": {"this_property": ["r²SCAN relaxation in a fixed cell, 7 runs (14 atoms, 144 k-points, spin-polarised): from 25 s (1 step) to 55 s (4 steps) on 16 vCPUs (AMD EPYC), summing to 5.0 min.", "r²SCAN single point with band energies, 3 runs (14 atoms, 144 k-points, bands at 49 k-points, spin-polarised): 24 to 34 s each on 16 vCPUs (AMD EPYC), summing to 83 s.", "Together these used 1.7 vCPU-hours."]}}